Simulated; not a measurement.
{"material": "A free film of tetragonal (P4₂/nmc) Hf0.5Zr0.5O2 with (101) faces, 6 layers of cations thick, at its crystal's own lattice, with 2 × (H2O taken up) on each face of the cell", "series": ["A free film of tetragonal (P4₂/nmc) Hf0.5Zr0.5O2 with (101) faces, 6 layers of cations thick, at its crystal's own lattice, with both faces ended alike. What changes is the ending.", "A free film of tetragonal (P4₂/nmc) Hf0.5Zr0.5O2 with (101) faces, at its crystal's own lattice, with 2 × (H2O taken up) on each face of the cell. What changes is the thickness.", "A free film of a compound in the phase tetragonal (P4₂/nmc) with (101) faces, 6 layers of cations thick, at its crystal's own lattice, with 2 × (H2O taken up) on each face of the cell. What changes is the compound.", "A free film of Hf0.5Zr0.5O2 with faces that come from the fluorite cube's {111}, 6 layers of cations thick, at its crystal's own lattice, with 2 × (H2O taken up) on each face of the cell. What changes is the phase and its face."], "method": "Plane-wave PAW DFT in VASP 6.6.1, with static nuclei and a 600 eV cutoff, on a neutral periodic film of Hf12Zr12O52H8 with 14 Å of vacuum and a dipole correction. It was cut from the crystal's r²SCAN+rVV10 structure (indexed on a cell of 3.580, 3.580 and 5.181 Å at 90.0°, 90.0° and 90.0°), with a face of 7.159 × 7.243 Å at 60.4°. Hf and Zr fill alternate planes, which cross the film. Energies are on a 1×2 k-mesh that is shifted off Γ. Levels are on a 2×2 one with Γ, which can miss a band's edge, and so are HSE06's energies, as differences from r²SCAN+rVV10's. One-shot HSE06 is HSE06's energy and levels on r²SCAN+rVV10's orbitals, without self-consistency. There is no vibrational energy, substrate or electrode. The learned potential PET-MAD, with an electrostatic term of ours, relaxed 1228 arrangements of a face on 1 cut of the crystal, with the inside held, and then 48 whole films. It also relaxed 17 starts made from the forms that like films take at another thickness or strain, in a smaller cell or in a like compound, or from its own with Hf and Zr exchanged. With steps from PET-MAD, r²SCAN+rVV10 relaxed 7 structures, and this is the lowest that keeps the phase. The others ended +0.02, +0.03, +0.04, +0.04, +0.07 and +0.08 eV from it. No larger cell was searched, and no other phase unless this film or a like one fell into it. Every atom was free, with no symmetry. The other functionals' values are single points on that structure and on its crystal's. By our own marks, a film keeps its phase if at most a twentieth of its middle layers' bonds break, as few are new, and as vectors they lie within 0.3 Å of the crystal's on average, and keep 40% of the differences between their lengths. A bond that moves by over 1.2 Å counts as broken.", "known_errors": ["r²SCAN+rVV10's adsorption energies of water, with no vibrations, against 10 heats measured on oxides' powders: 39% off on average (our mark is 25%), and 10 are too large in size; the changes between them are 59% off (mark 50%), and 26 of 33 go the right way. This missed our marks.", "r²SCAN+rVV10's adsorption energies of water and ammonia, with no vibrations, against 6 from thermal desorption off single faces of TiO2 and MgO: 24% off on average (our mark is 25%), and 5 are too large in size; the changes between them are 40% off (mark 50%), and 6 of 6 go the right way. This met our marks.", "r²SCAN+rVV10's surface energies with water, against 7 measured on powders: 62% off on average (our mark is 25%), and 0 are too large in size; the changes between them are 92% off (mark 50%), and 13 of 17 go the right way. This missed our marks.", "The crystals' ionisation energies in HSE06, one-shot or self-consistent, against 9 from photoemission on oxides and GaN: 7% off on average (our mark is 10%), and 3 are too large in size; the changes between them are 71% off (mark 50%), and 24 of 27 go the right way. This missed our marks.", "A search with twice the effort, from another seed, found a lower form, by over 0.02 J/m², in 3 of 34 films with an ending or moved ions that keep their phase. The largest gain was 0.09 J/m², or 8% of their mean surface energy.", "The records give the forms so found, but a film with no such start may have missed as much.", "With hydrogen on the faces, the levels depend on which of several nearly tied arrangements is lowest. In 33 of our first 94 watered films with several forms, those within 0.1 eV of each other differed by over 0.5 eV in the vacuum's step, and by up to 1.9 eV, or 30% of an ionisation energy.", "In PBEsol, Quantum ESPRESSO's energies for each area differ from VASP's by 1.1% on average, in 82 of our bare films.", "On average over the 306 of our bare Hf0.5Zr0.5O2 films that had both, one-shot HSE06 differs from self-consistent HSE06 by 0.2% in the energy for each area, +0.05 eV (+0.6%) in the ionisation energy and +0.13 eV (+2.4%) in the gap."], "thickness_at_the_crystal's_density_nm": 1.77, "r²SCAN+rVV10_phase": "Of the 96 bonds that its middle has as cut, it has broken 0, and it has made 0 new. As vectors they lie 0.06 Å from the crystal's, and have 105% of the differences between their lengths. The coordination there is 6.6. So it keeps its phase.", "energies": {"about": "The film's energy over that of its crystal and the gases, for the area of its two faces, so it's their mean. The cell takes up 4 H2O, as free molecules at 0 K.", "surface_energy_J_per_m2": {"r²SCAN+rVV10": 0.425, "r²SCAN": 0.269, "PBEsol": 0.248, "LDA": 0.235, "one-shot HSE06": 0.264, "spread_as_percent_of_the_main_value": 45}, "the_compound's_usual_phase": "monoclinic (P2₁/c)", "the_film's_energy_over_that_phase's_crystal_and_the_gases_meV_per_cation": {"r²SCAN+rVV10": 194.6, "r²SCAN": 177.1, "PBEsol": 164.8, "LDA": 139.7, "one-shot HSE06": 187.8}, "its_own_crystal's_part_of_that_meV_per_cation": {"r²SCAN+rVV10": 94.9, "r²SCAN": 114.1, "PBEsol": 106.6, "LDA": 84.7, "one-shot HSE06": 125.9}, "coverage": "4.44 × (H2O taken up) per nm²", "energy_of_the_change_from_the_bare_film_eV": {"for": "each (H2O taken up)", "r²SCAN+rVV10": -1.524, "r²SCAN": -1.419, "PBEsol": -1.363, "LDA": -1.7, "one-shot HSE06": -1.284, "methods_agree_on_the_sign": "yes"}}, "r²SCAN+rVV10_stress": {"about": "The film's stress beyond its crystal's, as the mean of its two faces. It's positive where a face would shrink, and x is along the cell's first axis.", "surface_stress_N_per_m": {"xx": 1.72, "yy": 1.5, "xy": -0.65}}, "levels_eV": {"the_top's_vacuum_over_the_bottom's": {"r²SCAN+rVV10": 0.3, "r²SCAN": 0.3, "PBEsol": 0.28, "LDA": 0.27}, "about_the_edges": "Against the vacuum beside each face. The film's own edges are its last filled and first empty levels, wherever in the film they lie. The crystal's edges are those of the bulk, placed by the mean potential at the middle layers' cations, so they leave out surface states and confinement.", "the_film's_own_edges": {"r²SCAN+rVV10": {"top": {"ionisation_energy": 6.91, "electron_affinity": 2.35}, "bottom": {"ionisation_energy": 6.61, "electron_affinity": 2.05}, "gap": 4.56}, "one-shot HSE06": {"top": {"ionisation_energy": 7.68, "electron_affinity": 1.84}, "bottom": {"ionisation_energy": 7.38, "electron_affinity": 1.54}, "gap": 5.84}}, "the_crystal's_edges": {"r²SCAN+rVV10": {"top": {"ionisation_energy": 7.31, "electron_affinity": 2.49}, "bottom": {"ionisation_energy": 7.01, "electron_affinity": 2.19}, "gap": 4.82}, "one-shot HSE06": {"top": {"ionisation_energy": 8.01, "electron_affinity": 1.98}, "bottom": {"ionisation_energy": 7.71, "electron_affinity": 1.68}, "gap": 6.03}}, "change_in_the_crystal's_ionisation_energy_from_the_bare_film_as_the_faces'_mean": {"r²SCAN+rVV10": -0.46, "one-shot HSE06": -0.46, "methods_agree_on_the_sign": "yes"}}, "r²SCAN+rVV10_structure": {"about": "Coordinations are Hoppe's effective ones, with their weighted bond lengths. An anion's charge is Bader's, with its hydrogens'. A face's anions are those down to 1.2 Å under its outer layer of cations.", "space_group_within_0.05_A": "P1", "its_cut_leaves_two_like_faces": true, "the_crystal": {"coordination": 6.7, "bond_A": 2.15, "bader_charge_e": 2.68, "anions": ["8 O on 4 cations at 2.22 Å, -1.34 e"]}, "layers_of_cations_from_the_top": {"coordination": [6.2, 6.4, 6.6, 6.6, 6.4, 5.8], "bond_A": [2.118, 2.133, 2.145, 2.145, 2.139, 2.124], "bader_charge_e": [2.67, 2.68, 2.68, 2.68, 2.68, 2.67]}, "spacings_between_them_A": [2.963, 2.952, 2.956, 2.965, 3.031], "their_changes_from_the_crystal's_percent": [0.6, 0.3, 0.4, 0.7, 2.9], "each_face's_anions_and_any_foreign_ones_inside": {"top": ["3 O on 3 cations at 2.10 Å, -1.31 e", "3 O on 4 cations at 2.23 Å, -1.35 e", "2 OH on 1 cation at 2.04 Å, -0.65 e", "2 OH on 2 cations at 2.13 Å, -0.69 e"], "bottom": ["2 O on 3 cations at 2.14 Å, -1.32 e", "4 O on 4 cations at 2.25 Å, -1.35 e", "2 OH on 1 cation at 2.00 Å, -0.65 e", "2 OH on 3 cations at 2.34 Å, -0.69 e"]}, "cell_A": [[7.159, 0.0, 0.0], [3.58, 6.297, 0.0], [0.0, 0.0, 34.1]], "fractional_positions": {"H": "0.9222 0.0758 0.7952; 0.3485 0.2205 0.7873; 0.5813 0.2939 0.7654; 0.1050 0.7952 0.7618; 0.9930 0.0104 0.2236; 0.4934 0.0103 0.2236; 0.0639 0.3683 0.2051; 0.5644 0.3676 0.2048", "O": "0.0150 0.0160 0.7730; 0.4790 0.1472 0.7723; 0.6484 0.3670 0.7508; 0.1628 0.6628 0.7440; 0.6142 0.7581 0.7318; 0.1003 0.3075 0.7317; 0.7643 0.9865 0.7033; 0.2451 0.9423 0.6997; 0.3658 0.3787 0.6889; 0.7762 0.4287 0.6863; 0.9658 0.6418 0.6585; 0.4324 0.6333 0.6497; 0.4646 0.0464 0.6492; 0.9524 0.0808 0.6447; 0.0972 0.3036 0.6127; 0.5934 0.2841 0.6105; 0.6648 0.7180 0.6026; 0.1297 0.7297 0.6018; 0.2811 0.9562 0.5688; 0.7723 0.9553 0.5672; 0.8021 0.3830 0.5600; 0.2990 0.3932 0.5581; 0.4385 0.6209 0.5251; 0.9361 0.6159 0.5245; 0.9812 0.0446 0.5160; 0.4761 0.0469 0.5156; 0.1109 0.2768 0.4813; 0.6121 0.2770 0.4811; 0.1427 0.7085 0.4726; 0.6417 0.7117 0.4720; 0.7787 0.9404 0.4381; 0.2769 0.9402 0.4380; 0.8172 0.3654 0.4292; 0.3159 0.3654 0.4292; 0.4490 0.5995 0.3946; 0.9489 0.5997 0.3944; 0.4843 0.0278 0.3854; 0.9840 0.0289 0.3850; 0.6185 0.2593 0.3520; 0.1193 0.2592 0.3518; 0.6577 0.6810 0.3423; 0.1585 0.6811 0.3423; 0.7885 0.9196 0.3065; 0.2887 0.9194 0.3065; 0.8282 0.3408 0.2956; 0.3284 0.3411 0.2955; 0.9602 0.5770 0.2634; 0.4604 0.5769 0.2634; 0.0081 0.9804 0.2514; 0.5082 0.9805 0.2514; 0.1343 0.2285 0.2163; 0.6348 0.2281 0.2162", "Hf": "0.9266 0.1463 0.7181; 0.4295 0.0893 0.7161; 0.2798 0.4358 0.6306; 0.7729 0.4212 0.6262; 0.6217 0.7532 0.5428; 0.1199 0.7476 0.5419; 0.9629 0.0705 0.4561; 0.4630 0.0693 0.4555; 0.3057 0.3855 0.3697; 0.8062 0.3848 0.3696; 0.6518 0.6939 0.2839; 0.1520 0.6938 0.2838", "Zr": "0.9258 0.6172 0.7159; 0.4444 0.6071 0.7115; 0.7781 0.9308 0.6287; 0.2669 0.9372 0.6285; 0.1201 0.2534 0.5416; 0.6170 0.2510 0.5413; 0.4600 0.5754 0.4548; 0.9597 0.5742 0.4545; 0.2999 0.8967 0.3669; 0.7999 0.8973 0.3669; 0.1420 0.2138 0.2750; 0.6420 0.2138 0.2749"}}, "run_times": ["a crystal's r²SCAN+rVV10 relaxation in VASP, with steps from PET-MAD, 2 runs (12 atoms): 246 to 255 s each on 16 vCPUs (AMD EPYC).", "a search of the faces with the learned potential PET-MAD, 5 runs (72 to 84 atoms): 333 to 1,520 s each on 16 vCPUs (AMD EPYC, Intel Xeon).", "a film's r²SCAN+rVV10 relaxation in VASP, with steps from PET-MAD, 12 runs (72 to 84 atoms): 1,358 to 2,345 s each on 16 vCPUs (AMD EPYC, Intel Xeon).", "relaxations with the learned potential PET-MAD, 5 runs (72 to 84 atoms): 68 to 123 s each on 8 vCPUs (AMD EPYC, Intel Xeon).", "a film's single points in VASP, in r²SCAN+rVV10, r²SCAN, PBEsol and the LDA, with Bader's charges by critic2, 2 runs (72 to 84 atoms): 1,501 to 1,902 s each on 16 vCPUs (AMD EPYC, Intel Xeon).", "a film's one-shot HSE06 single point in VASP, after one in r²SCAN+rVV10, 2 runs (72 to 84 atoms): 916 to 1,382 s each on 32 vCPUs (AMD EPYC).", "a crystal's single points in VASP, in r²SCAN+rVV10, r²SCAN, PBEsol and the LDA, with Bader's charges by critic2 (12 atoms): 261 s on 8 vCPUs (AMD EPYC).", "a crystal's one-shot HSE06 single point in VASP, after one in r²SCAN+rVV10, 3 runs (12 atoms): 203 to 313 s each on 8 vCPUs (AMD EPYC).", "a crystal's single points in VASP, in r²SCAN+rVV10, r²SCAN, PBEsol and the LDA, with Bader's charges by critic2, 2 runs (12 atoms): 192 to 322 s each on 16 vCPUs (AMD EPYC).", "a molecule's r²SCAN+rVV10 relaxation in VASP, and its single points in the other functionals (3 atoms): 457 s on 16 vCPUs (AMD EPYC)."]}